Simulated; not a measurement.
{"material": "amorphous Y₀.₇P₀.₃O₁.₁N₀.₄₇ on Si", "family": "amorphous insulators on silicon, germanium and other cubic channels", "design": {"channel": "Si", "host": "Y", "guest": "P", "share": 0.3, "nitrogen": 0.3}, "what": "one periodic stack of amorphous Y₀.₇P₀.₃O₁.₁N₀.₄₇ and Si(001), with two interfaces", "formula": "Y32N26O60P14Si88", "method": "A stack is periodic, with two abrupt interfaces on Si(001), and has no native oxide, interlayer, hydrogen or fixed charge. The insulator has just enough extra anions to take the electrons of the faces' cut bonds. The insulator was melted and quenched between the faces by the learned potential PET-MAD, with every mass set to 25 u, under restraints that keep the channel whole, its back bonds free of anions, the anions apart and the film unpolarised. Then r²SCAN relaxed it for up to about eight steps at one k-point, with the channel's inner planes held, and lined up the two sides by the potentials at their atoms. The insulator's edges are medians over 6 cells of the glass alone, which PET-MAD quenched and r²SCAN relaxed. They are from PBE0 with 1/ε∞ of exact exchange, in one snapshot of PET-MAD's zero-point and 300 K vibrations. The channel's edges are HSE06's at r²SCAN's lattice, with the valence edge raised as spin–orbit coupling raises r²SCAN's. The code is our DFT code, but for the channel's lattice and spin–orbit shift and the glass's ε∞, which are VASP's.", "check_against_measurements": {"summary": "This method failed its check, against internal photoemission from one group on 12 channels and photoemission from seven groups on silicon. Between channels, a change in the insulator's conduction edge over the channel's valence edge was 0.68 eV off (root mean square), where 0.5 was allowed and predicting no change gives 0.70. A change of insulator was 0.69 eV off for electrons, against 0.64, and 0.87 for holes, against 0.92. Without silica, both were about twice as far off as predicting no change. Against internal photoemission, the conduction edges of insulators other than silica lay 0.5 eV too low on silicon, on average, and 0.5 eV too high on germanium. Barriers for holes were 0.7 eV too high on average, and Al₂O₃'s and HfO₂'s on silicon 0.9 to 2.3 eV too high. Nine of the alloy channels weren't compared, SiGe among them. The channel's gap, which the barrier for electrons subtracts, is unchecked, as are the density, the permittivity and the bonds.", "properties": {}}, "caveats": ["The potential feels no long-range field, and it sets where the ions near the interface end up, and so the interface's dipole. Melting eight pairs again in r²SCAN moved their mean barriers by up to 0.7 eV, and the standard errors leave that out.", "A stack has a gap if r²SCAN gives it over 0.3 eV at its one k-point. The others are averaged in, and the mean is unsound if they are the majority.", "By our own rule, a cell is partly crystallised if its cations' strongest Bragg peak is over half a perfect crystal's. Glassy ones have 0.15 to 0.4 of it, and some lie between.", "The hybrid's gaps of these glasses can miss those of real films by about 2 eV either way. Silica's is 9.9 eV against a measured 8.9 (Afanas'ev and Stesmans, 2000)."], "against_photoemission": "This very pair wasn't compared. In the check's Y₂O₃ on Si, the insulator's conduction edge over the channel's valence edge is 0.13 eV below the median of 2 series of measurements (whose values span 0.4 eV), and the barrier for holes is 0.14 eV below the median of 2 series of measurements (whose values span 0.8 eV). Nitrogen moves the valence edge, and this design may miss by another amount.", "this_stack": {"electron_barrier_ev": null, "hole_barrier_ev": null, "r2scan_gap_at_one_k_point_ev": 0.22}, "mean_of_all_stacks": {"electron_barrier_ev": null, "hole_barrier_ev": null, "percent_with_a_gap": 30.0}, "partly_crystallised": false, "strongest_bragg_peak_of_the_cations": 0.198, "mean_atom_of_the_channel_faces": {"bonds_to_insulator_anions": 2.0, "bonds_to_insulator_cations": 0.0, "bonds_along_the_face": 0.0, "share_with_under_four_bonds": 0.0}, "largest_force_left_ev_angstrom": 0.141, "quench_ps": 14.1, "structure_from_learned_potential": {"lattice_angstrom": [[10.88, 0.0, 0.0], [0.0, 10.88, 0.0], [0.0, 0.0, 30.871]], "sites_fractional": [["Si", 0.9897, 0.9875, 0.4438], ["Si", 0.2796, 0.2619, 0.4409], ["Si", 0.0193, 0.5143, 0.436], ["Si", 0.2225, 0.7319, 0.4412], ["Si", 0.5196, 0.0219, 0.4356], ["Si", 0.7241, 0.2323, 0.4455], ["Si", 0.4708, 0.4717, 0.4464], ["Si", 0.7604, 0.7849, 0.4468], ["Si", 0.1292, 0.3681, 0.3959], ["Si", 0.3826, 0.1333, 0.3923], ["Si", 0.1208, 0.8756, 0.3966], ["Si", 0.3744, 0.6234, 0.4003], ["Si", 0.6151, 0.3696, 0.399], ["Si", 0.8732, 0.1279, 0.3995], ["Si", 0.6287, 0.877, 0.395], ["Si", 0.8657, 0.6301, 0.4011], ["Si", 0.998, 0.2478, 0.3532], ["Si", 0.25, 0.001, 0.3534], ["Si", 0.995, 0.7483, 0.3534], ["Si", 0.2523, 0.4996, 0.3533], ["Si", 0.5044, 0.2539, 0.3494], ["Si", 0.754, 0.003, 0.3525], ["Si", 0.4991, 0.748, 0.3541], ["Si", 0.7451, 0.4995, 0.356], ["Si", 0.125, 0.125, 0.3084], ["Si", 0.375, 0.375, 0.3084], ["Si", 0.125, 0.625, 0.3084], ["Si", 0.375, 0.875, 0.3084], ["Si", 0.625, 0.125, 0.3084], ["Si", 0.875, 0.375, 0.3084], ["Si", 0.625, 0.625, 0.3084], ["Si", 0.875, 0.875, 0.3084], ["Si", 0.0, 0.0, 0.2643], ["Si", 0.25, 0.25, 0.2643], ["Si", 0.0, 0.5, 0.2643], ["Si", 0.25, 0.75, 0.2643], ["Si", 0.5, 0.0, 0.2643], ["Si", 0.75, 0.25, 0.2643], ["Si", 0.5, 0.5, 0.2643], ["Si", 0.75, 0.75, 0.2643], ["Si", 0.125, 0.375, 0.2203], ["Si", 0.375, 0.125, 0.2203], ["Si", 0.125, 0.875, 0.2203], ["Si", 0.375, 0.625, 0.2203], ["Si", 0.625, 0.375, 0.2203], ["Si", 0.875, 0.125, 0.2203], ["Si", 0.625, 0.875, 0.2203], ["Si", 0.875, 0.625, 0.2203], ["Si", 0.0, 0.25, 0.1762], ["Si", 0.25, 0.0, 0.1762], ["Si", 0.0, 0.75, 0.1762], ["Si", 0.25, 0.5, 0.1762], ["Si", 0.5, 0.25, 0.1762], ["Si", 0.75, 0.0, 0.1762], ["Si", 0.5, 0.75, 0.1762], ["Si", 0.75, 0.5, 0.1762], ["Si", 0.125, 0.125, 0.1322], ["Si", 0.375, 0.375, 0.1322], ["Si", 0.125, 0.625, 0.1322], ["Si", 0.375, 0.875, 0.1322], ["Si", 0.625, 0.125, 0.1322], ["Si", 0.875, 0.375, 0.1322], ["Si", 0.625, 0.625, 0.1322], ["Si", 0.875, 0.875, 0.1322], ["Si", 0.0026, 0.9963, 0.0873], ["Si", 0.2475, 0.2556, 0.0871], ["Si", 0.9934, 0.5054, 0.0853], ["Si", 0.247, 0.7574, 0.0877], ["Si", 0.4901, 0.0044, 0.0874], ["Si", 0.7435, 0.2587, 0.0896], ["Si", 0.4953, 0.5022, 0.0874], ["Si", 0.7537, 0.7482, 0.0873], ["Si", 0.1264, 0.3852, 0.0423], ["Si", 0.3688, 0.135, 0.0407], ["Si", 0.134, 0.8819, 0.0387], ["Si", 0.3711, 0.6341, 0.0446], ["Si", 0.6191, 0.3779, 0.0425], ["Si", 0.8713, 0.1312, 0.0504], ["Si", 0.6224, 0.8758, 0.0486], ["Si", 0.8747, 0.6331, 0.0361], ["Si", 0.0076, 0.2383, 0.0063], ["Si", 0.2277, 0.0415, 0.9916], ["Si", 0.0271, 0.7452, 0.9925], ["Si", 0.2328, 0.5314, 0.9984], ["Si", 0.5174, 0.2303, 0.9964], ["Si", 0.7211, 0.0295, 0.0096], ["Si", 0.5131, 0.7463, 0.0017], ["Si", 0.7155, 0.5242, 0.9965], ["O", 0.5504, 0.0515, 0.6489], ["O", 0.8909, 0.6722, 0.7584], ["O", 0.8434, 0.5467, 0.6745], ["Y", 0.0819, 0.5598, 0.5306], ["O", 0.8316, 0.4073, 0.7593], ["Y", 0.8511, 0.3512, 0.9056], ["N", 0.5872, 0.3188, 0.7864], ["O", 0.4171, 0.6108, 0.7646], ["Y", 0.3879, 0.9199, 0.619], ["O", 0.7136, 0.3658, 0.8518], ["Y", 0.0289, 0.6431, 0.6928], ["O", 0.2233, 0.9755, 0.5824], ["N", 0.5191, 0.8414, 0.8751], ["O", 0.9799, 0.851, 0.6894], ["N", 0.0451, 0.4441, 0.8059], ["O", 0.4025, 0.9303, 0.7909], ["O", 0.8757, 0.883, 0.4577], ["Y", 0.3704, 0.2241, 0.8892], ["N", 0.2947, 0.5387, 0.5389], ["Y", 0.2793, 0.9904, 0.5133], ["Y", 0.6388, 0.3795, 0.5381], ["Y", 0.1286, 0.1373, 0.6126], ["Y", 0.6638, 0.1595, 0.8415], ["Y", 0.8236, 0.9181, 0.6471], ["O", 0.9558, 0.0075, 0.5984], ["O", 0.3, 0.4923, 0.9537], ["O", 0.4615, 0.2966, 0.9523], ["O", 0.1494, 0.0882, 0.6811], ["P", 0.6345, 0.1665, 0.637], ["P", 0.3338, 0.0434, 0.808], ["O", 0.6905, 0.7707, 0.4939], ["Y", 0.0621, 0.6934, 0.7998], ["O", 0.5587, 0.5923, 0.5776], ["O", 0.467, 0.957, 0.4789], ["N", 0.3553, 0.8819, 0.6936], ["Y", 0.3414, 0.6746, 0.7023], ["O", 0.8664, 0.9001, 0.8827], ["N", 0.2694, 0.0484, 0.9375], ["O", 0.9468, 0.7101, 0.5352], ["O", 0.7481, 0.8573, 0.5803], ["O", 0.8027, 0.153, 0.893], ["P", 0.0803, 0.3803, 0.8532], ["N", 0.2765, 0.82, 0.9022], ["N", 0.9886, 0.233, 0.759], ["O", 0.2922, 0.0319, 0.8582], ["N", 0.9963, 0.8233, 0.9474], ["O", 0.1633, 0.7209, 0.7392], ["Y", 0.4344, 0.6796, 0.522], ["Y", 0.7207, 0.5849, 0.7429], ["O", 0.7859, 0.4698, 0.5722], ["O", 0.5994, 0.6234, 0.9841], ["Y", 0.164, 0.2617, 0.7137], ["O", 0.9809, 0.4505, 0.4811], ["N", 0.2223, 0.3676, 0.8622], ["Y", 0.8323, 0.8723, 0.7521], ["N", 0.5732, 0.243, 0.5975], ["O", 0.4409, 0.0863, 0.5588], ["O", 0.6342, 0.798, 0.7633], ["Y", 0.6154, 0.9651, 0.5345], ["O", 0.012, 0.9025, 0.7839], ["O", 0.2623, 0.153, 0.4747], ["Y", 0.5044, 0.4838, 0.9304], ["P", 0.5987, 0.4196, 0.8271], ["N", 0.3481, 0.3151, 0.7498], ["P", 0.9737, 0.3803, 0.7644], ["N", 0.3437, 0.3897, 0.4671], ["N", 0.4707, 0.8255, 0.9574], ["O", 0.1194, 0.6231, 0.4537], ["O", 0.0255, 0.7252, 0.8713], ["O", 0.6336, 0.5505, 0.8101], ["O", 0.1066, 0.3191, 0.648], ["P", 0.5104, 0.5881, 0.6257], ["O", 0.7456, 0.7509, 0.6853], ["O", 0.4414, 0.7112, 0.6345], ["O", 0.0204, 0.4674, 0.8888], ["Y", 0.2288, 0.4499, 0.6147], ["Y", 0.9753, 0.247, 0.5062], ["P", 0.9882, 0.8409, 0.8966], ["Y", 0.7649, 0.6663, 0.5581], ["O", 0.4131, 0.6436, 0.9024], ["N", 0.1678, 0.3387, 0.534], ["O", 0.4639, 0.8455, 0.5579], ["N", 0.0515, 0.0294, 0.4914], ["O", 0.9374, 0.2651, 0.9609], ["N", 0.6189, 0.571, 0.6609], ["Y", 0.3165, 0.4681, 0.804], ["Y", 0.1962, 0.6067, 0.8989], ["O", 0.7219, 0.4622, 0.9477], ["N", 0.6131, 0.1151, 0.9845], ["N", 0.4807, 0.4176, 0.8577], ["N", 0.7696, 0.3043, 0.4893], ["O", 0.1261, 0.6301, 0.9787], ["Y", 0.6111, 0.9685, 0.926], ["Y", 0.9148, 0.3989, 0.6207], ["O", 0.5302, 0.144, 0.7412], ["O", 0.0425, 0.5266, 0.5979], ["O", 0.4212, 0.4837, 0.6335], ["O", 0.7454, 0.0054, 0.7085], ["P", 0.7484, 0.6402, 0.6504], ["N", 0.0818, 0.962, 0.8855], ["Y", 0.9919, 0.0827, 0.8151], ["O", 0.0415, 0.444, 0.7254], ["P", 0.4604, 0.2431, 0.7692], ["O", 0.2315, 0.6307, 0.8314], ["N", 0.9475, 0.2319, 0.5788], ["O", 0.5376, 0.1163, 0.8901], ["P", 0.2996, 0.3951, 0.5228], ["O", 0.5457, 0.526, 0.4883], ["O", 0.0045, 0.2581, 0.8585], ["P", 0.2265, 0.957, 0.8999], ["Y", 0.9291, 0.0597, 0.9354], ["Y", 0.532, 0.9519, 0.7203], ["O", 0.1989, 0.5887, 0.6649], ["O", 0.3276, 0.2218, 0.6118], ["P", 0.4348, 0.2197, 0.579], ["O", 0.6265, 0.1147, 0.4557], ["N", 0.4223, 0.3255, 0.5434], ["O", 0.2698, 0.7859, 0.4877], ["O", 0.214, 0.0628, 0.7822], ["P", 0.8572, 0.1164, 0.5811], ["Y", 0.7559, 0.2002, 0.7374], ["Y", 0.9354, 0.9073, 0.534], ["O", 0.6638, 0.2509, 0.6756], ["N", 0.8028, 0.0735, 0.5362], ["P", 0.4256, 0.7873, 0.9089], ["O", 0.7837, 0.9599, 0.9675], ["Y", 0.4995, 0.7404, 0.8103], ["Y", 0.1589, 0.9259, 0.722], ["N", 0.42, 0.1623, 0.8132], ["O", 0.0951, 0.1217, 0.989], ["O", 0.7937, 0.0726, 0.7947], ["N", 0.7674, 0.113, 0.623]]}, "structure_after_r2scan": {"lattice_angstrom": [[10.88, 0.0, 0.0], [0.0, 10.88, 0.0], [0.0, 0.0, 30.871]], "sites_fractional": [["Si", 0.9929, 0.9846, 0.4449], ["Si", 0.2824, 0.258, 0.4423], ["Si", 0.0201, 0.512, 0.4376], ["Si", 0.2252, 0.7283, 0.4424], ["Si", 0.5215, 0.0192, 0.4361], ["Si", 0.7253, 0.23, 0.4465], ["Si", 0.4766, 0.4693, 0.4472], ["Si", 0.7645, 0.7839, 0.4472], ["Si", 0.1305, 0.3654, 0.3976], ["Si", 0.3826, 0.1303, 0.3928], ["Si", 0.1239, 0.8737, 0.3964], ["Si", 0.3777, 0.6209, 0.4], ["Si", 0.6196, 0.3713, 0.3982], ["Si", 0.8753, 0.1258, 0.3991], ["Si", 0.6307, 0.875, 0.3954], ["Si", 0.8677, 0.6286, 0.4018], ["Si", 0.9992, 0.2487, 0.3536], ["Si", 0.2505, 0.0006, 0.3532], ["Si", 0.9955, 0.748, 0.354], ["Si", 0.2519, 0.4976, 0.3541], ["Si", 0.5045, 0.2528, 0.3504], ["Si", 0.7538, 0.0022, 0.3529], ["Si", 0.4999, 0.7479, 0.3542], ["Si", 0.7476, 0.5008, 0.3555], ["Si", 0.125, 0.125, 0.3084], ["Si", 0.375, 0.375, 0.3084], ["Si", 0.125, 0.625, 0.3084], ["Si", 0.375, 0.875, 0.3084], ["Si", 0.625, 0.125, 0.3084], ["Si", 0.875, 0.375, 0.3084], ["Si", 0.625, 0.625, 0.3084], ["Si", 0.875, 0.875, 0.3084], ["Si", 0.0, 0.0, 0.2643], ["Si", 0.25, 0.25, 0.2643], ["Si", 0.0, 0.5, 0.2643], ["Si", 0.25, 0.75, 0.2643], ["Si", 0.5, 0.0, 0.2643], ["Si", 0.75, 0.25, 0.2643], ["Si", 0.5, 0.5, 0.2643], ["Si", 0.75, 0.75, 0.2643], ["Si", 0.125, 0.375, 0.2203], ["Si", 0.375, 0.125, 0.2203], ["Si", 0.125, 0.875, 0.2203], ["Si", 0.375, 0.625, 0.2203], ["Si", 0.625, 0.375, 0.2203], ["Si", 0.875, 0.125, 0.2203], ["Si", 0.625, 0.875, 0.2203], ["Si", 0.875, 0.625, 0.2203], ["Si", 0.0, 0.25, 0.1762], ["Si", 0.25, 0.0, 0.1762], ["Si", 0.0, 0.75, 0.1762], ["Si", 0.25, 0.5, 0.1762], ["Si", 0.5, 0.25, 0.1762], ["Si", 0.75, 0.0, 0.1762], ["Si", 0.5, 0.75, 0.1762], ["Si", 0.75, 0.5, 0.1762], ["Si", 0.125, 0.125, 0.1322], ["Si", 0.375, 0.375, 0.1322], ["Si", 0.125, 0.625, 0.1322], ["Si", 0.375, 0.875, 0.1322], ["Si", 0.625, 0.125, 0.1322], ["Si", 0.875, 0.375, 0.1322], ["Si", 0.625, 0.625, 0.1322], ["Si", 0.875, 0.875, 0.1322], ["Si", 0.0043, 0.9951, 0.0878], ["Si", 0.2488, 0.2532, 0.0873], ["Si", 0.9944, 0.504, 0.0855], ["Si", 0.2482, 0.7558, 0.0881], ["Si", 0.4918, 0.0027, 0.0876], ["Si", 0.7445, 0.2574, 0.0897], ["Si", 0.4968, 0.5007, 0.0876], ["Si", 0.7547, 0.7465, 0.0877], ["Si", 0.1274, 0.3826, 0.0427], ["Si", 0.3702, 0.1317, 0.0408], ["Si", 0.1344, 0.879, 0.0392], ["Si", 0.373, 0.6327, 0.045], ["Si", 0.6194, 0.3748, 0.0426], ["Si", 0.873, 0.129, 0.0511], ["Si", 0.6242, 0.8737, 0.0489], ["Si", 0.8759, 0.6311, 0.0361], ["Si", 0.0096, 0.2345, 0.0069], ["Si", 0.229, 0.0367, 0.9924], ["Si", 0.0302, 0.7406, 0.9932], ["Si", 0.2355, 0.5278, 0.9993], ["Si", 0.519, 0.226, 0.9969], ["Si", 0.7251, 0.0262, 0.0101], ["Si", 0.5158, 0.7427, 0.0021], ["Si", 0.7166, 0.5205, 0.9974], ["O", 0.5585, 0.0421, 0.6481], ["O", 0.8975, 0.6645, 0.7588], ["O", 0.8466, 0.5434, 0.6745], ["Y", 0.0897, 0.5569, 0.532], ["O", 0.8364, 0.4004, 0.7598], ["Y", 0.8543, 0.3465, 0.9059], ["N", 0.593, 0.3102, 0.7869], ["O", 0.422, 0.604, 0.7662], ["Y", 0.3931, 0.9111, 0.6202], ["O", 0.7171, 0.3596, 0.8526], ["Y", 0.0372, 0.6345, 0.6931], ["O", 0.2292, 0.9671, 0.5827], ["N", 0.5241, 0.8354, 0.8756], ["O", 0.9882, 0.8421, 0.6893], ["N", 0.0523, 0.4337, 0.8054], ["O", 0.4045, 0.9208, 0.7922], ["O", 0.8795, 0.8815, 0.4578], ["Y", 0.373, 0.2161, 0.8899], ["N", 0.3036, 0.5363, 0.5383], ["Y", 0.2861, 0.9852, 0.5145], ["Y", 0.6445, 0.3791, 0.5409], ["Y", 0.1352, 0.1294, 0.6138], ["Y", 0.6675, 0.1535, 0.842], ["Y", 0.8313, 0.9134, 0.6481], ["O", 0.9615, 0.0043, 0.5989], ["O", 0.3031, 0.4869, 0.9549], ["O", 0.4632, 0.2904, 0.9526], ["O", 0.1546, 0.0795, 0.6818], ["P", 0.6401, 0.1597, 0.6374], ["P", 0.338, 0.0357, 0.8087], ["O", 0.6966, 0.7677, 0.4944], ["Y", 0.0678, 0.6866, 0.8004], ["O", 0.5678, 0.5862, 0.5772], ["O", 0.4724, 0.9517, 0.4792], ["N", 0.3645, 0.8724, 0.6939], ["Y", 0.3504, 0.6658, 0.7036], ["O", 0.8701, 0.8929, 0.8834], ["N", 0.2709, 0.0422, 0.9383], ["O", 0.9542, 0.7076, 0.5356], ["O", 0.757, 0.8536, 0.5801], ["O", 0.8049, 0.1474, 0.8939], ["P", 0.0842, 0.371, 0.8534], ["N", 0.2807, 0.8141, 0.9026], ["N", 0.9912, 0.224, 0.7587], ["O", 0.2964, 0.0259, 0.8591], ["N", 0.0005, 0.8197, 0.9483], ["O", 0.1707, 0.7116, 0.7397], ["Y", 0.4436, 0.678, 0.5223], ["Y", 0.7276, 0.5769, 0.7442], ["O", 0.7956, 0.4657, 0.5736], ["O", 0.6006, 0.6193, 0.9853], ["Y", 0.1699, 0.2524, 0.7147], ["O", 0.9827, 0.4497, 0.483], ["N", 0.2259, 0.3592, 0.8631], ["Y", 0.8382, 0.8643, 0.7525], ["N", 0.5792, 0.2355, 0.5974], ["O", 0.4453, 0.0824, 0.5578], ["O", 0.641, 0.791, 0.7647], ["Y", 0.6224, 0.9617, 0.5357], ["O", 0.0186, 0.894, 0.7839], ["O", 0.268, 0.1502, 0.4766], ["Y", 0.5078, 0.4772, 0.9305], ["P", 0.6025, 0.4122, 0.8275], ["N", 0.3541, 0.3062, 0.7499], ["P", 0.9782, 0.3713, 0.7641], ["N", 0.3527, 0.3843, 0.4667], ["N", 0.4757, 0.8222, 0.9578], ["O", 0.1217, 0.6207, 0.4539], ["O", 0.0293, 0.7188, 0.8722], ["O", 0.6393, 0.5427, 0.8106], ["O", 0.1148, 0.3115, 0.6486], ["P", 0.5144, 0.5813, 0.6249], ["O", 0.7515, 0.749, 0.6865], ["O", 0.4363, 0.6988, 0.6316], ["O", 0.0237, 0.46, 0.8883], ["Y", 0.2388, 0.441, 0.6161], ["Y", 0.9801, 0.2432, 0.5077], ["P", 0.9921, 0.8348, 0.8973], ["Y", 0.7734, 0.6631, 0.5588], ["O", 0.4173, 0.6388, 0.9037], ["N", 0.174, 0.3379, 0.5332], ["O", 0.4735, 0.8416, 0.5588], ["N", 0.0563, 0.0272, 0.4916], ["O", 0.9398, 0.2617, 0.9615], ["N", 0.6201, 0.5735, 0.6617], ["Y", 0.3185, 0.459, 0.8044], ["Y", 0.1999, 0.5997, 0.8995], ["O", 0.7257, 0.4593, 0.9485], ["N", 0.6157, 0.111, 0.986], ["N", 0.4846, 0.4112, 0.858], ["N", 0.7706, 0.3021, 0.49], ["O", 0.1285, 0.6257, 0.9795], ["Y", 0.6176, 0.9646, 0.9262], ["Y", 0.9253, 0.3951, 0.6221], ["O", 0.5366, 0.134, 0.7424], ["O", 0.0533, 0.523, 0.5994], ["O", 0.4329, 0.4705, 0.6313], ["O", 0.7525, 0.9985, 0.709], ["P", 0.7516, 0.6387, 0.6516], ["N", 0.0856, 0.9559, 0.8855], ["Y", 0.996, 0.0752, 0.815], ["O", 0.0437, 0.4354, 0.7249], ["P", 0.4659, 0.2343, 0.7696], ["O", 0.2352, 0.6222, 0.8321], ["N", 0.9561, 0.2281, 0.5798], ["O", 0.5421, 0.1115, 0.8912], ["P", 0.3068, 0.3927, 0.523], ["O", 0.5524, 0.5232, 0.4886], ["O", 0.0077, 0.2494, 0.8587], ["P", 0.2301, 0.9506, 0.9003], ["Y", 0.9343, 0.0554, 0.9353], ["Y", 0.5398, 0.9423, 0.7208], ["O", 0.2097, 0.5745, 0.6673], ["O", 0.3334, 0.215, 0.6114], ["P", 0.4406, 0.2142, 0.5786], ["O", 0.6267, 0.1153, 0.4551], ["N", 0.4284, 0.3225, 0.5437], ["O", 0.2738, 0.7819, 0.4884], ["O", 0.2183, 0.055, 0.7828], ["P", 0.8639, 0.114, 0.5821], ["Y", 0.7584, 0.1926, 0.7384], ["Y", 0.9427, 0.9044, 0.5354], ["O", 0.6649, 0.2426, 0.6765], ["N", 0.809, 0.0732, 0.5368], ["P", 0.4299, 0.7822, 0.9094], ["O", 0.7894, 0.9575, 0.9684], ["Y", 0.5057, 0.7327, 0.8116], ["Y", 0.1661, 0.9163, 0.7226], ["N", 0.4248, 0.1541, 0.8137], ["O", 0.0969, 0.1175, 0.9897], ["O", 0.7981, 0.0644, 0.7954], ["N", 0.7755, 0.1105, 0.6241]]}, "definitions": "The barrier for holes is the channel's valence edge less the insulator's, and that for electrons is the insulator's conduction edge less the channel's. By our own rule, the glass's valence edge passes over one filled level for every 20 anions, which in oxides usually puts it 0.2 to 0.7 eV under the highest, and with nitrogen can put it further. Its conduction edge passes over up to as many empty levels that are spread over fewer than ten atoms.", "notes_on_the_results": {"why_null": "Most of this design's stacks have no gap, so charge can cross their interfaces and pin the line-up. The mean barriers are left null, as are those of each stack with no gap."}, "run_times": ["r²SCAN and HSE06 on the channel's crystal in our DFT code (8 atoms): 26 s on 16 vCPUs (Intel Xeon).", "melt, quench and vibrations of the glass with PET-MAD, 6 runs (103 atoms): 1,286 to 2,387 s each on 4 vCPUs (AMD EPYC, Intel Xeon).", "r²SCAN relaxation of the glass in our DFT code, 6 runs (103 atoms): 112 to 342 s each on 16 vCPUs (AMD EPYC, Intel Xeon).", "levels of the glass in our DFT code, once with HSE06 and twice with dielectric-dependent PBE0, 6 runs (103 atoms): 266 to 451 s each on 16 vCPUs (AMD EPYC, Intel Xeon).", "melt and quench of the insulator on the channel with PET-MAD, 10 runs (220 atoms): 502 to 1,107 s each on 16 vCPUs (AMD EPYC, Intel Xeon).", "r²SCAN relaxation of the stack in our DFT code, 10 runs (220 atoms): 99 to 355 s each on 16 vCPUs (AMD EPYC, Intel Xeon)."]}